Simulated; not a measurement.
{"formula": "Y2ZnSe4", "space_group": "Fd-3m", "property": "point defect", "of": {"defect": "interstitial H"}, "method": {"name": "DD-RSH-CAM supercell at one k-point, with the atoms held where r²SCAN+rVV10 left them after a search in PBEsol, and corrected for its size", "program": "VASP 6.6.1, with our DFT code for the band gap and the permittivities, and pydefect 0.10.1 for the correction", "known_error": "Hydrogen's levels were 0.13 eV from measured ones on average in eight semiconductors."}, "notes": ["Charges from +1 to −1 were calculated, in a supercell of 56 atoms whose images lie 11.4 Å apart. There, at one mean-value k-point, away from Γ, VASP relaxed ten defect structures with PBEsol, and then, with r²SCAN+rVV10, the best at each charge that the defect held. A relaxation stops, often at its first step in the second functional, once it is predicted to gain under 4 meV more in the first or 8 meV in the second, and that gain is counted. One that runs out of steps may have up to 50 meV left. The size correction (after Kumagai and Oba) uses a static permittivity of 14.6.", "Only its likeliest places were calculated, so a lower one may have been missed. Only the nearest neighbours are listed, so longer bonds may be left out.", "The remaining notes are on the crystal's structure and ground state.", "A real form can lie above another if it is made at high pressure or temperature. DFT can also misrank two forms, as r²SCAN puts rutile above anatase, and hcp Co above bcc."], "caution": "Some of these results are doubtful; see the notes after them.", "structure": {"origin_choice": 2, "cell": {"a": 11.412}, "sites": [["Y", "16c", 0, 0, 0], ["Zn", "8b", 0.375, 0.375, 0.375], ["Se", "32e", 0.2492, 0.2492, 0.2492]], "relaxed_in": "r²SCAN+rVV10", "starting_structure": "a calculated one from the Materials Project"}, "values": {"host_band_gap_eV": 1.43, "stable_charges": [1, -1], "further_charges_may_be_stable": true, "transition_levels": [{"charges": "+1/-1", "above_valence_band_eV": 1.34, "below_conduction_band_eV": 0.09}]}, "ground_state": {"method": "r²SCAN+rVV10", "program": "our DFT code", "energy_above_hull_meV_per_atom": 47, "magnetic_order": "none"}, "notes_on_the_results": {"notes": ["VASP then ran DD-RSH-CAM on two of the defect's structures and on the perfect cell, with the atoms held. Those are the states that were stable in r²SCAN or might become so, and the hybrid hasn't tested any other charge. The valence-band top is the perfect cell's highest level, moved by r²SCAN's step from its k-point to the true top, and the gap of 1.4 eV is DD-RSH-CAM's by our DFT code. DD-RSH-CAM's share of exact exchange falls from 100% at short range to 15% at long range, which is the inverse of the crystal's electronic permittivity, and is half way between at 0.4 Å.", "As the Fermi level rises through the gap, the defect's charge goes from +1 to −1. (+1/−1) lies 1.34 eV above the valence-band top and 0.09 eV below the conduction-band bottom. It takes more than one electron at once, but there the charge 0 lies 0.07 eV higher by a hydrogen-like estimate, so near that a negative U isn't shown.", "Counting from the valence-band top, the study from r²SCAN+rVV10's energies, in HSE06's gap of 1.1 eV, has (+1/−1) at 0.93 eV. That puts (+1/−1) 0.12 eV below HSE06's conduction-band bottom.", "At a charge of +1, it has 1 Se at 1.54 Å. At a charge of −1, it has 4 Y at 2.27 to 2.30 Å and 4 Se at 2.64 Å.", "The level (+1/−1) lies so near the conduction-band bottom that the charge −1 may not be stable.", "The remaining notes are on the crystal's structure and ground state.", "Another structure of this formula, one built by analogy with a form of Y₂ZnS₄, in space group Pnma, lies 24 meV per atom below the crystal.", "At its size, the gap in r²SCAN+rVV10 is typically 20 to 40% too narrow, by our tests, and can be under half the real one."]}, "run_times": {"this_property": ["Our DFT code, r²SCAN DFPT permittivity and Born charges with their ground state (14 atoms, 5×5×5 k-mesh, 7×7×7 k-mesh for the density and further k-points of its own for the field's response): 88 s on 16 vCPUs (AMD EPYC).", "Our DFT code, RPA@r²SCAN dielectric matrix at one q-point with its ground state (14 atoms, 1 k-point, 1,550 empty bands, 150 eV screening cutoff): 30 s on 16 vCPUs (Intel Xeon).", "Our DFT code, DD-RSH-CAM single point (14 atoms, 4×4×4 k-mesh): 82 s on 16 vCPUs (Intel Xeon).", "Our DFT code, r²SCAN single point, 2 runs (14 atoms): 7 s (3×3×3 k-mesh) and 12 s (5×5×5 k-mesh) on 4 vCPUs (AMD EPYC).", "Our DFT code, r²SCAN single point with band energies, 2 runs (14 atoms, 4×4×4 k-mesh): 11 s (bands at 2 k-points) and 21 s (bands at 32 k-points) on 4 vCPUs (AMD EPYC).", "Our DFT code, HSE06 single point (14 atoms, 4×4×4 k-mesh): 40 s on 16 vCPUs (Intel Xeon).", "Our DFT code, r²SCAN single point with band energies (14 atoms, 4×4×4 k-mesh, bands at 4 k-points): 13 s on 4 vCPUs (Intel Xeon).", "Our DFT code, r²SCAN DFPT Γ-point phonons, permittivity and Born charges with their ground state (14 atoms, 5×5×5 k-mesh, 7×7×7 k-mesh for the density and further k-points of its own for the field's response): 74 s on 16 vCPUs (AMD EPYC).", "pydefect, finite-size charge corrections, 12 runs: 2 to 3 s each on 4 vCPUs (Intel Xeon), summing to 27 s.", "Its runs, timed or not, include those on the perfect crystal, and the semilocal search for the defect's structures."]}}